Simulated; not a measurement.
{"material": "amorphous Si₀.₉Ti₀.₁O₁.₂₂N₀.₅₂ on 4H-SiC", "family": "amorphous insulators on GaN and silicon carbide", "design": {"channel": "4H-SiC", "host": "Si", "guest": "Ti", "share": 0.1, "nitrogen": 0.3}, "what": "one periodic stack of amorphous Si₀.₉Ti₀.₁O₁.₂₂N₀.₅₂ and 4H-SiC(0001), with two interfaces", "formula": "Ti4C120H24N24O56Si156", "method": "Quenched from the melt with the learned potential PET-MAD, and partly relaxed in r²SCAN with the channel's inner planes held. The barriers use this stack's line-up, HSE06 edges for the channel, and dielectric-dependent PBE0 edges for the vibrating glass. The channel is two mirrored halves, whose backs are capped with hydrogen and face each other across a gap.", "check_against_measurements": {"summary": "Barriers for holes were compared with 18 photoemission values from three groups, mostly of simple oxides on GaN. A change of insulator within one group's values was 0.63 eV off, against 1.03 eV for predicting no change, but among the metal oxides alone it was hardly better than predicting no change. Barriers for electrons failed the same check (1.6 eV off, no better than no change), and oxynitrides, the interface's own dipole and the other properties are unchecked.", "properties": {"barrier for holes": {"bar": "missed, with an error in a change of 0.63 eV, where 0.5 was allowed and predicting no change gives 1.03", "least_change_taken_as_resolved": "0.65 eV"}}, "failed": {"barrier for electrons": "an error in a change of 1.63 eV, against a bar of 0.50 and 1.60 for predicting no change"}}, "known_limit": "Against 12 measured cases on GaN and SiC, ten of this method's conduction edges were within about 0.8 eV, as often high as low. MgO's was about 3 eV too low, and that of an oxide of Al and Ti 1.5 eV too high. So a change in the barrier for electrons between insulators was no better than predicting none.", "caveats": ["By our own rule, a cell is partly crystallised if its cations' strongest Bragg peak is over half a perfect crystal's. Glassy ones have 0.15 to 0.4 of it, and some lie between.", "The hybrid's gaps of these glasses can miss those of real films by about 2 eV either way. Silica's is 9.9 eV against a measured 8.9 (Afanas'ev and Stesmans, 2000), and MgO's barriers on GaN are 2.3 eV for holes and 0.1 for electrons, against a measured 1.2 and 2.8 (Supardan and colleagues, 2019)."], "against_photoemission": "This very pair wasn't compared. In the check's SiO₂ on 4H-SiC, the insulator's conduction edge over the channel's valence edge is 0.13 eV above one group's measured value, and the barrier for holes is 0.88 eV above one group's measured value. Nitrogen moves the valence edge, and this design may miss by another amount.", "quench_ps": 13.8, "partly_crystallised": false, "strongest_bragg_peak_of_the_cations": 0.199, "barriers_ev": {"electrons": 1.87, "holes": 1.331}, "r2scan_gap_at_one_k_point_ev": 2.169, "largest_force_left_ev_angstrom": 0.067, "structure_from_learned_potential": {"lattice_angstrom": [[9.228, 5.328, 0.0], [-9.228, 5.328, 0.0], [0.0, 0.0, 45.822]], "sites_fractional": [["Si", 0.0051, 0.5038, 0.5988], ["Si", 0.1694, 0.8366, 0.5975], ["Si", 0.0074, 0.0034, 0.595], ["Si", 0.1665, 0.3301, 0.5999], ["Si", 0.3353, 0.6696, 0.5975], ["Si", 0.3415, 0.177, 0.5971], ["Si", 0.5099, 0.5086, 0.5978], ["Si", 0.669, 0.831, 0.5975], ["Si", 0.5023, 0.0008, 0.599], ["Si", 0.6688, 0.3357, 0.5963], ["Si", 0.8422, 0.6758, 0.5987], ["Si", 0.8254, 0.1581, 0.6015], ["C", 0.1693, 0.6693, 0.5834], ["C", 0.3372, 0.0045, 0.5854], ["C", 0.1719, 0.1713, 0.5831], ["C", 0.3349, 0.5001, 0.5863], ["C", 0.5033, 0.8349, 0.5845], ["C", 0.505, 0.3399, 0.5828], ["C", 0.6733, 0.67, 0.5831], ["C", 0.836, 0.0005, 0.5852], ["C", 0.6682, 0.1669, 0.5847], ["C", 0.8386, 0.5046, 0.5855], ["C", 0.0053, 0.8365, 0.583], ["C", 0.9977, 0.3301, 0.5875], ["Si", 0.1668, 0.6671, 0.5428], ["Si", 0.3341, 0.0007, 0.5435], ["Si", 0.1679, 0.168, 0.5425], ["Si", 0.3332, 0.4995, 0.5438], ["Si", 0.5004, 0.8336, 0.5432], ["Si", 0.5005, 0.3345, 0.5425], ["Si", 0.6678, 0.6669, 0.5427], ["Si", 0.8334, 0.0004, 0.5433], ["Si", 0.6671, 0.1664, 0.5434], ["Si", 0.8344, 0.5012, 0.5435], ["Si", 0.0006, 0.8333, 0.5424], ["Si", 0.999, 0.3322, 0.5443], ["C", 0.1667, 0.5, 0.5295], ["C", 0.3333, 0.8333, 0.5295], ["C", 0.1667, 1.0, 0.5295], ["C", 0.3333, 0.3333, 0.5295], ["C", 0.5, 0.6667, 0.5295], ["C", 0.5, 0.1667, 0.5295], ["C", 0.6667, 0.5, 0.5295], ["C", 0.8333, 0.8333, 0.5295], ["C", 0.6667, 1.0, 0.5295], ["C", 0.8333, 0.3333, 0.5295], ["C", 0.0, 0.6667, 0.5295], ["C", 0.0, 0.1667, 0.5295], ["Si", 0.1667, 0.5, 0.4882], ["Si", 0.3333, 0.8333, 0.4882], ["Si", 0.1667, 1.0, 0.4882], ["Si", 0.3333, 0.3333, 0.4882], ["Si", 0.5, 0.6667, 0.4882], ["Si", 0.5, 0.1667, 0.4882], ["Si", 0.6667, 0.5, 0.4882], ["Si", 0.8333, 0.8333, 0.4882], ["Si", 0.6667, 1.0, 0.4882], ["Si", 0.8333, 0.3333, 0.4882], ["Si", 0.0, 0.6667, 0.4882], ["Si", 0.0, 0.1667, 0.4882], ["C", 0.1667, 0.6667, 0.4744], ["C", 0.3333, 0.0, 0.4744], ["C", 0.1667, 0.1667, 0.4744], ["C", 0.3333, 0.5, 0.4744], ["C", 0.5, 0.8333, 0.4744], ["C", 0.5, 0.3333, 0.4744], ["C", 0.6667, 0.6667, 0.4744], ["C", 0.8333, 0.0, 0.4744], ["C", 0.6667, 0.1667, 0.4744], ["C", 0.8333, 0.5, 0.4744], ["C", 0.0, 0.8333, 0.4744], ["C", 0.0, 0.3333, 0.4744], ["Si", 0.1667, 0.6667, 0.4332], ["Si", 0.3333, 0.0, 0.4332], ["Si", 0.1667, 0.1667, 0.4332], ["Si", 0.3333, 0.5, 0.4332], ["Si", 0.5, 0.8333, 0.4332], ["Si", 0.5, 0.3333, 0.4332], ["Si", 0.6667, 0.6667, 0.4332], ["Si", 0.8333, 0.0, 0.4332], ["Si", 0.6667, 0.1667, 0.4332], ["Si", 0.8333, 0.5, 0.4332], ["Si", 0.0, 0.8333, 0.4332], ["Si", 0.0, 0.3333, 0.4332], ["C", 1.0, 0.5, 0.4196], ["C", 0.1667, 0.8333, 0.4196], ["C", 0.0, 0.0, 0.4196], ["C", 0.1667, 0.3333, 0.4196], ["C", 0.3333, 0.6667, 0.4196], ["C", 0.3333, 0.1667, 0.4196], ["C", 0.5, 0.5, 0.4196], ["C", 0.6667, 0.8333, 0.4196], ["C", 0.5, 1.0, 0.4196], ["C", 0.6667, 0.3333, 0.4196], ["C", 0.8333, 0.6667, 0.4196], ["C", 0.8333, 0.1667, 0.4196], ["Si", 1.0, 0.5, 0.3783], ["Si", 0.1667, 0.8333, 0.3783], ["Si", 0.0, 0.0, 0.3783], ["Si", 0.1667, 0.3333, 0.3783], ["Si", 0.3333, 0.6667, 0.3783], ["Si", 0.3333, 0.1667, 0.3783], ["Si", 0.5, 0.5, 0.3783], ["Si", 0.6667, 0.8333, 0.3783], ["Si", 0.5, 1.0, 0.3783], ["Si", 0.6667, 0.3333, 0.3783], ["Si", 0.8333, 0.6667, 0.3783], ["Si", 0.8333, 0.1667, 0.3783], ["C", 0.1667, 0.6667, 0.3645], ["C", 0.3333, 0.0, 0.3645], ["C", 0.1667, 0.1667, 0.3645], ["C", 0.3333, 0.5, 0.3645], ["C", 0.5, 0.8333, 0.3645], ["C", 0.5, 0.3333, 0.3645], ["C", 0.6667, 0.6667, 0.3645], ["C", 0.8333, 0.0, 0.3645], ["C", 0.6667, 0.1667, 0.3645], ["C", 0.8333, 0.5, 0.3645], ["C", 0.0, 0.8333, 0.3645], ["C", 0.0, 0.3333, 0.3645], ["H", 0.1667, 0.6667, 0.3412], ["H", 0.3333, 0.0, 0.3412], ["H", 0.1667, 0.1667, 0.3412], ["H", 0.3333, 0.5, 0.3412], ["H", 0.5, 0.8333, 0.3412], ["H", 0.5, 0.3333, 0.3412], ["H", 0.6667, 0.6667, 0.3412], ["H", 0.8333, 0.0, 0.3412], ["H", 0.6667, 0.1667, 0.3412], ["H", 0.8333, 0.5, 0.3412], ["H", 0.0, 0.8333, 0.3412], ["H", 0.0, 0.3333, 0.3412], ["Si", 0.9964, 0.4946, 0.9987], ["Si", 0.1608, 0.839, 0.9932], ["Si", 0.0025, 0.0063, 0.0002], ["Si", 0.1684, 0.3344, 0.0029], ["Si", 0.3312, 0.6681, 0.0005], ["Si", 0.3336, 0.1683, 0.0015], ["Si", 0.4994, 0.5063, 0.0025], ["Si", 0.667, 0.8385, 0.0013], ["Si", 0.5006, 0.9994, 0.0006], ["Si", 0.6684, 0.3313, 0.9993], ["Si", 0.8241, 0.6657, 0.9997], ["Si", 0.8336, 0.167, 0.0033], ["C", 0.1624, 0.6702, 0.01], ["C", 0.3298, 0.9968, 0.012], ["C", 0.1679, 0.1685, 0.0155], ["C", 0.3332, 0.5034, 0.0155], ["C", 0.4978, 0.8325, 0.0144], ["C", 0.5028, 0.3378, 0.0125], ["C", 0.6645, 0.6705, 0.015], ["C", 0.8346, 0.0005, 0.0149], ["C", 0.6644, 0.1668, 0.0151], ["C", 0.8324, 0.5014, 0.0125], ["C", 0.9967, 0.8331, 0.0114], ["C", 0.0012, 0.3346, 0.0149], ["Si", 0.1655, 0.6685, 0.0536], ["Si", 0.3316, 0.9979, 0.0541], ["Si", 0.1665, 0.1666, 0.0558], ["Si", 0.3337, 0.5009, 0.056], ["Si", 0.4995, 0.833, 0.0553], ["Si", 0.5008, 0.334, 0.0548], ["Si", 0.6664, 0.6676, 0.0558], ["Si", 0.8338, 0.9997, 0.0556], ["Si", 0.6658, 0.1668, 0.0556], ["Si", 0.8334, 0.5003, 0.0544], ["Si", 0.0001, 0.833, 0.0539], ["Si", 0.0003, 0.3339, 0.0556], ["C", 0.1667, 0.5, 0.0686], ["C", 0.3333, 0.8333, 0.0686], ["C", 0.1667, 1.0, 0.0686], ["C", 0.3333, 0.3333, 0.0686], ["C", 0.5, 0.6667, 0.0686], ["C", 0.5, 0.1667, 0.0686], ["C", 0.6667, 0.5, 0.0686], ["C", 0.8333, 0.8333, 0.0686], ["C", 0.6667, 1.0, 0.0686], ["C", 0.8333, 0.3333, 0.0686], ["C", 0.0, 0.6667, 0.0686], ["C", 0.0, 0.1667, 0.0686], ["Si", 0.1667, 0.5, 0.1099], ["Si", 0.3333, 0.8333, 0.1099], ["Si", 0.1667, 1.0, 0.1099], ["Si", 0.3333, 0.3333, 0.1099], ["Si", 0.5, 0.6667, 0.1099], ["Si", 0.5, 0.1667, 0.1099], ["Si", 0.6667, 0.5, 0.1099], ["Si", 0.8333, 0.8333, 0.1099], ["Si", 0.6667, 1.0, 0.1099], ["Si", 0.8333, 0.3333, 0.1099], ["Si", 0.0, 0.6667, 0.1099], ["Si", 0.0, 0.1667, 0.1099], ["C", 0.1667, 0.6667, 0.1237], ["C", 0.3333, 0.0, 0.1237], ["C", 0.1667, 0.1667, 0.1237], ["C", 0.3333, 0.5, 0.1237], ["C", 0.5, 0.8333, 0.1237], ["C", 0.5, 0.3333, 0.1237], ["C", 0.6667, 0.6667, 0.1237], ["C", 0.8333, 0.0, 0.1237], ["C", 0.6667, 0.1667, 0.1237], ["C", 0.8333, 0.5, 0.1237], ["C", 0.0, 0.8333, 0.1237], ["C", 0.0, 0.3333, 0.1237], ["Si", 0.1667, 0.6667, 0.1649], ["Si", 0.3333, 0.0, 0.1649], ["Si", 0.1667, 0.1667, 0.1649], ["Si", 0.3333, 0.5, 0.1649], ["Si", 0.5, 0.8333, 0.1649], ["Si", 0.5, 0.3333, 0.1649], ["Si", 0.6667, 0.6667, 0.1649], ["Si", 0.8333, 0.0, 0.1649], ["Si", 0.6667, 0.1667, 0.1649], ["Si", 0.8333, 0.5, 0.1649], ["Si", 0.0, 0.8333, 0.1649], ["Si", 0.0, 0.3333, 0.1649], ["C", 1.0, 0.5, 0.1785], ["C", 0.1667, 0.8333, 0.1785], ["C", 0.0, 0.0, 0.1785], ["C", 0.1667, 0.3333, 0.1785], ["C", 0.3333, 0.6667, 0.1785], ["C", 0.3333, 0.1667, 0.1785], ["C", 0.5, 0.5, 0.1785], ["C", 0.6667, 0.8333, 0.1785], ["C", 0.5, 1.0, 0.1785], ["C", 0.6667, 0.3333, 0.1785], ["C", 0.8333, 0.6667, 0.1785], ["C", 0.8333, 0.1667, 0.1785], ["Si", 1.0, 0.5, 0.2198], ["Si", 0.1667, 0.8333, 0.2198], ["Si", 0.0, 0.0, 0.2198], ["Si", 0.1667, 0.3333, 0.2198], ["Si", 0.3333, 0.6667, 0.2198], ["Si", 0.3333, 0.1667, 0.2198], ["Si", 0.5, 0.5, 0.2198], ["Si", 0.6667, 0.8333, 0.2198], ["Si", 0.5, 1.0, 0.2198], ["Si", 0.6667, 0.3333, 0.2198], ["Si", 0.8333, 0.6667, 0.2198], ["Si", 0.8333, 0.1667, 0.2198], ["C", 0.1667, 0.6667, 0.2336], ["C", 0.3333, 0.0, 0.2336], ["C", 0.1667, 0.1667, 0.2336], ["C", 0.3333, 0.5, 0.2336], ["C", 0.5, 0.8333, 0.2336], ["C", 0.5, 0.3333, 0.2336], ["C", 0.6667, 0.6667, 0.2336], ["C", 0.8333, 0.0, 0.2336], ["C", 0.6667, 0.1667, 0.2336], ["C", 0.8333, 0.5, 0.2336], ["C", 0.0, 0.8333, 0.2336], ["C", 0.0, 0.3333, 0.2336], ["H", 0.1667, 0.6667, 0.2569], ["H", 0.3333, 0.0, 0.2569], ["H", 0.1667, 0.1667, 0.2569], ["H", 0.3333, 0.5, 0.2569], ["H", 0.5, 0.8333, 0.2569], ["H", 0.5, 0.3333, 0.2569], ["H", 0.6667, 0.6667, 0.2569], ["H", 0.8333, 0.0, 0.2569], ["H", 0.6667, 0.1667, 0.2569], ["H", 0.8333, 0.5, 0.2569], ["H", 0.0, 0.8333, 0.2569], ["H", 0.0, 0.3333, 0.2569], ["O", 0.3641, 0.8064, 0.8369], ["Si", 0.8845, 0.0053, 0.7591], ["Si", 0.0841, 0.1819, 0.8472], ["Ti", 0.6763, 0.1724, 0.7648], ["Si", 0.6919, 0.6844, 0.6491], ["O", 0.5072, 0.993, 0.6345], ["O", 0.67, 0.1609, 0.8039], ["N", 0.6326, 0.6718, 0.9118], ["O", 0.6107, 0.3223, 0.844], ["O", 0.4426, 0.6651, 0.8725], ["O", 0.155, 0.296, 0.6359], ["Si", 0.7357, 0.442, 0.7474], ["O", 0.1621, 0.272, 0.8174], ["O", 0.8555, 0.385, 0.7596], ["Si", 0.2998, 0.8982, 0.8217], ["Si", 0.8429, 0.6107, 0.8452], ["Si", 0.5869, 0.1661, 0.8329], ["O", 0.6515, 0.1744, 0.6771], ["O", 0.4527, 0.41, 0.8146], ["Si", 0.3132, 0.9616, 0.7522], ["O", 0.6712, 0.3085, 0.7237], ["N", 0.6693, 0.8437, 0.9626], ["O", 0.5567, 0.3687, 0.6802], ["N", 0.2023, 0.1463, 0.9162], ["N", 0.5972, 0.909, 0.684], ["Si", 0.18, 0.1639, 0.6484], ["N", 0.7132, 0.7178, 0.6865], ["O", 0.9754, 0.4545, 0.9638], ["N", 0.3156, 0.4713, 0.9166], ["O", 0.1946, 0.6847, 0.681], ["N", 0.159, 0.8209, 0.6356], ["Si", 0.4381, 0.7076, 0.8386], ["N", 0.5443, 0.5215, 0.6357], ["Si", 0.6024, 0.4936, 0.7958], ["N", 0.6976, 0.0867, 0.9187], ["N", 0.7481, 0.5325, 0.8812], ["O", 0.3258, 0.6443, 0.9645], ["O", 0.4074, 0.7197, 0.7704], ["O", 0.1215, 0.5653, 0.7722], ["O", 0.4141, 0.0666, 0.8291], ["Si", 0.6847, 0.1793, 0.8919], ["O", 0.4953, 0.5386, 0.9646], ["Si", 0.5196, 0.3561, 0.646], ["Si", 0.7899, 0.7051, 0.8936], ["Si", 0.1791, 0.0619, 0.9469], ["N", 0.0036, 0.7778, 0.6973], ["O", 0.8478, 0.3418, 0.8981], ["N", 0.8201, 0.1517, 0.9666], ["O", 0.0308, 0.0319, 0.9653], ["Si", 0.5991, 0.7766, 0.6992], ["N", 0.8622, 0.925, 0.7915], ["O", 0.6462, 0.3314, 0.6315], ["Ti", 0.8223, 0.2983, 0.9442], ["Si", 0.9146, 0.5095, 0.885], ["O", 0.4019, 0.1215, 0.7013], ["O", 0.9105, 0.0859, 0.8446], ["O", 0.4896, 0.0631, 0.7533], ["Si", 0.1763, 0.6738, 0.6465], ["O", 0.5223, 0.9884, 0.9656], ["O", 0.7865, 0.1165, 0.6366], ["O", 0.8492, 0.8819, 0.7322], ["O", 0.1482, 0.2963, 0.8741], ["Si", 0.0635, 0.781, 0.9219], ["Ti", 0.806, 0.9012, 0.8271], ["Si", 0.4507, 0.6033, 0.7582], ["Si", 0.5697, 0.2375, 0.6954], ["O", 0.4989, 0.662, 0.7243], ["N", 0.8534, 0.7105, 0.6362], ["O", 0.0519, 0.1417, 0.7567], ["O", 0.6632, 0.8076, 0.633], ["O", 0.6836, 0.3205, 0.9637], ["N", 0.2736, 0.8701, 0.7855], ["O", 0.6556, 0.1158, 0.8594], ["Si", 0.0838, 0.901, 0.8625], ["O", 0.0037, 0.5526, 0.7202], ["O", 0.6055, 0.7976, 0.8292], ["N", 0.1418, 0.0676, 0.6796], ["N", 0.248, 0.7984, 0.7339], ["O", 0.3252, 0.1627, 0.9665], ["O", 0.7394, 0.5956, 0.8183], ["Si", 0.2612, 0.2981, 0.8989], ["O", 0.1433, 0.8495, 0.8356], ["O", 0.7878, 0.6015, 0.7343], ["N", 0.1509, 0.8703, 0.9537], ["N", 0.3515, 0.2132, 0.6348], ["Si", 0.2592, 0.7249, 0.7668], ["N", 0.3045, 0.4294, 0.7678], ["Si", 0.019, 0.4617, 0.7463], ["O", 0.2194, 0.0326, 0.7404], ["Si", 0.3068, 0.4135, 0.8059], ["O", 0.2689, 0.2773, 0.7191], ["O", 0.7732, 0.6509, 0.9648], ["O", 0.3176, 0.6731, 0.6331], ["Si", 0.3187, 0.4986, 0.9517], ["O", 0.5869, 0.616, 0.776], ["Si", 0.8437, 0.7455, 0.7135], ["Si", 0.6573, 0.6891, 0.949], ["O", 0.1467, 0.873, 0.8926], ["N", 0.4409, 0.3974, 0.8821], ["O", 0.0312, 0.5272, 0.6345], ["Si", 0.1164, 0.7133, 0.7084], ["O", 0.3288, 0.56, 0.8213], ["N", 0.6253, 0.3803, 0.7751], ["O", 0.0781, 0.3644, 0.7323], ["O", 0.1953, 0.3538, 0.9675], ["Si", 0.4637, 0.5611, 0.8945], ["Si", 0.5787, 0.3677, 0.8763], ["Si", 0.6382, 0.0376, 0.6587], ["O", 0.7753, 0.0769, 0.7552], ["Si", 0.1765, 0.2987, 0.745], ["O", 0.0433, 0.0174, 0.6308], ["Si", 0.2524, 0.1222, 0.7093], ["Si", 0.6704, 0.0036, 0.9503], ["N", 0.9595, 0.5524, 0.8505], ["Ti", 0.0314, 0.8586, 0.6582], ["O", 0.0103, 0.6107, 0.9128], ["O", 0.1372, 0.0663, 0.8548], ["O", 0.9085, 0.7827, 0.9191], ["O", 0.575, 0.2438, 0.8978], ["N", 0.8876, 0.7888, 0.8603]]}, "structure_after_r2scan": {"lattice_angstrom": [[9.228, 5.328, 0.0], [-9.228, 5.328, 0.0], [0.0, 0.0, 45.822]], "sites_fractional": [["Si", 0.0036, 0.5011, 0.5987], ["Si", 0.1678, 0.8341, 0.5974], ["Si", 0.0057, 0.0009, 0.595], ["Si", 0.1647, 0.3275, 0.6], ["Si", 0.3342, 0.6676, 0.5974], ["Si", 0.3396, 0.1743, 0.5971], ["Si", 0.5084, 0.5064, 0.5978], ["Si", 0.6674, 0.8287, 0.5974], ["Si", 0.5016, 0.9987, 0.5989], ["Si", 0.6671, 0.3331, 0.5964], ["Si", 0.8402, 0.6735, 0.5985], ["Si", 0.8241, 0.1561, 0.6013], ["C", 0.1681, 0.667, 0.5833], ["C", 0.3362, 0.0024, 0.5855], ["C", 0.1702, 0.1691, 0.583], ["C", 0.3336, 0.4981, 0.5863], ["C", 0.5021, 0.833, 0.5844], ["C", 0.5036, 0.3377, 0.5828], ["C", 0.6716, 0.668, 0.5829], ["C", 0.8349, 0.9985, 0.5852], ["C", 0.6671, 0.1653, 0.5846], ["C", 0.837, 0.5021, 0.5855], ["C", 0.004, 0.8346, 0.5829], ["C", 0.9966, 0.3282, 0.5874], ["Si", 0.1667, 0.6668, 0.5428], ["Si", 0.3339, 0.0004, 0.5435], ["Si", 0.1677, 0.1676, 0.5426], ["Si", 0.333, 0.499, 0.5439], ["Si", 0.5003, 0.8332, 0.5433], ["Si", 0.5003, 0.3342, 0.5425], ["Si", 0.6675, 0.6666, 0.5427], ["Si", 0.8333, 0.9999, 0.5434], ["Si", 0.667, 0.1661, 0.5435], ["Si", 0.8342, 0.5008, 0.5436], ["Si", 0.0004, 0.8329, 0.5425], ["Si", 0.9987, 0.3317, 0.5444], ["C", 0.1667, 0.5, 0.5295], ["C", 0.3333, 0.8333, 0.5295], ["C", 0.1667, 1.0, 0.5295], ["C", 0.3333, 0.3333, 0.5295], ["C", 0.5, 0.6667, 0.5295], ["C", 0.5, 0.1667, 0.5295], ["C", 0.6667, 0.5, 0.5295], ["C", 0.8333, 0.8333, 0.5295], ["C", 0.6667, 1.0, 0.5295], ["C", 0.8333, 0.3333, 0.5295], ["C", 0.0, 0.6667, 0.5295], ["C", 0.0, 0.1667, 0.5295], ["Si", 0.1667, 0.5, 0.4882], ["Si", 0.3333, 0.8333, 0.4882], ["Si", 0.1667, 1.0, 0.4882], ["Si", 0.3333, 0.3333, 0.4882], ["Si", 0.5, 0.6667, 0.4882], ["Si", 0.5, 0.1667, 0.4882], ["Si", 0.6667, 0.5, 0.4882], ["Si", 0.8333, 0.8333, 0.4882], ["Si", 0.6667, 1.0, 0.4882], ["Si", 0.8333, 0.3333, 0.4882], ["Si", 0.0, 0.6667, 0.4882], ["Si", 0.0, 0.1667, 0.4882], ["C", 0.1667, 0.6667, 0.4744], ["C", 0.3333, 0.0, 0.4744], ["C", 0.1667, 0.1667, 0.4744], ["C", 0.3333, 0.5, 0.4744], ["C", 0.5, 0.8333, 0.4744], ["C", 0.5, 0.3333, 0.4744], ["C", 0.6667, 0.6667, 0.4744], ["C", 0.8333, 0.0, 0.4744], ["C", 0.6667, 0.1667, 0.4744], ["C", 0.8333, 0.5, 0.4744], ["C", 0.0, 0.8333, 0.4744], ["C", 0.0, 0.3333, 0.4744], ["Si", 0.1667, 0.6667, 0.4332], ["Si", 0.3333, 0.0, 0.4332], ["Si", 0.1667, 0.1667, 0.4332], ["Si", 0.3333, 0.5, 0.4332], ["Si", 0.5, 0.8333, 0.4332], ["Si", 0.5, 0.3333, 0.4332], ["Si", 0.6667, 0.6667, 0.4332], ["Si", 0.8333, 0.0, 0.4332], ["Si", 0.6667, 0.1667, 0.4332], ["Si", 0.8333, 0.5, 0.4332], ["Si", 0.0, 0.8333, 0.4332], ["Si", 0.0, 0.3333, 0.4332], ["C", 1.0, 0.5, 0.4196], ["C", 0.1667, 0.8333, 0.4196], ["C", 0.0, 0.0, 0.4196], ["C", 0.1667, 0.3333, 0.4196], ["C", 0.3333, 0.6667, 0.4196], ["C", 0.3333, 0.1667, 0.4196], ["C", 0.5, 0.5, 0.4196], ["C", 0.6667, 0.8333, 0.4196], ["C", 0.5, 1.0, 0.4196], ["C", 0.6667, 0.3333, 0.4196], ["C", 0.8333, 0.6667, 0.4196], ["C", 0.8333, 0.1667, 0.4196], ["Si", 1.0, 0.5, 0.3783], ["Si", 0.1667, 0.8333, 0.3783], ["Si", 0.0, 0.0, 0.3783], ["Si", 0.1667, 0.3333, 0.3783], ["Si", 0.3333, 0.6667, 0.3783], ["Si", 0.3333, 0.1667, 0.3783], ["Si", 0.5, 0.5, 0.3783], ["Si", 0.6667, 0.8333, 0.3783], ["Si", 0.5, 1.0, 0.3783], ["Si", 0.6667, 0.3333, 0.3783], ["Si", 0.8333, 0.6667, 0.3783], ["Si", 0.8333, 0.1667, 0.3783], ["C", 0.1667, 0.6667, 0.3645], ["C", 0.3333, 0.0, 0.3645], ["C", 0.1667, 0.1667, 0.3645], ["C", 0.3333, 0.5, 0.3645], ["C", 0.5, 0.8333, 0.3645], ["C", 0.5, 0.3333, 0.3645], ["C", 0.6667, 0.6667, 0.3645], ["C", 0.8333, 0.0, 0.3645], ["C", 0.6667, 0.1667, 0.3645], ["C", 0.8333, 0.5, 0.3645], ["C", 0.0, 0.8333, 0.3645], ["C", 0.0, 0.3333, 0.3645], ["H", 0.1667, 0.6667, 0.3412], ["H", 0.3333, 0.0, 0.3412], ["H", 0.1667, 0.1667, 0.3412], ["H", 0.3333, 0.5, 0.3412], ["H", 0.5, 0.8333, 0.3412], ["H", 0.5, 0.3333, 0.3412], ["H", 0.6667, 0.6667, 0.3412], ["H", 0.8333, 0.0, 0.3412], ["H", 0.6667, 0.1667, 0.3412], ["H", 0.8333, 0.5, 0.3412], ["H", 0.0, 0.8333, 0.3412], ["H", 0.0, 0.3333, 0.3412], ["Si", 0.9957, 0.4936, 0.9987], ["Si", 0.1595, 0.8374, 0.9929], ["Si", 0.0015, 0.0051, 0.0], ["Si", 0.1674, 0.333, 0.0027], ["Si", 0.3304, 0.6665, 0.0002], ["Si", 0.332, 0.1667, 0.001], ["Si", 0.4981, 0.5043, 0.0022], ["Si", 0.666, 0.8368, 0.001], ["Si", 0.5001, 0.9984, 0.0003], ["Si", 0.6677, 0.3305, 0.9991], ["Si", 0.8229, 0.6642, 0.9995], ["Si", 0.8326, 0.1659, 0.0028], ["C", 0.162, 0.669, 0.0099], ["C", 0.3297, 0.9963, 0.0118], ["C", 0.1672, 0.1675, 0.0154], ["C", 0.3325, 0.5022, 0.0154], ["C", 0.4969, 0.8313, 0.0142], ["C", 0.5013, 0.3361, 0.0122], ["C", 0.6632, 0.6688, 0.0149], ["C", 0.8338, 0.9995, 0.0147], ["C", 0.6637, 0.1661, 0.015], ["C", 0.8319, 0.5009, 0.0125], ["C", 0.9956, 0.8319, 0.0113], ["C", 0.0005, 0.3334, 0.0148], ["Si", 0.1654, 0.6682, 0.0535], ["Si", 0.3316, 0.9977, 0.0539], ["Si", 0.1664, 0.1665, 0.0556], ["Si", 0.3336, 0.5007, 0.0558], ["Si", 0.4993, 0.8326, 0.0551], ["Si", 0.5006, 0.3337, 0.0546], ["Si", 0.6661, 0.6674, 0.0556], ["Si", 0.8336, 0.9995, 0.0554], ["Si", 0.6657, 0.1666, 0.0553], ["Si", 0.8333, 0.5002, 0.0543], ["Si", 0.9998, 0.8327, 0.0537], ["Si", 0.0, 0.3334, 0.0554], ["C", 0.1667, 0.5, 0.0686], ["C", 0.3333, 0.8333, 0.0686], ["C", 0.1667, 1.0, 0.0686], ["C", 0.3333, 0.3333, 0.0686], ["C", 0.5, 0.6667, 0.0686], ["C", 0.5, 0.1667, 0.0686], ["C", 0.6667, 0.5, 0.0686], ["C", 0.8333, 0.8333, 0.0686], ["C", 0.6667, 1.0, 0.0686], ["C", 0.8333, 0.3333, 0.0686], ["C", 0.0, 0.6667, 0.0686], ["C", 0.0, 0.1667, 0.0686], ["Si", 0.1667, 0.5, 0.1099], ["Si", 0.3333, 0.8333, 0.1099], ["Si", 0.1667, 1.0, 0.1099], ["Si", 0.3333, 0.3333, 0.1099], ["Si", 0.5, 0.6667, 0.1099], ["Si", 0.5, 0.1667, 0.1099], ["Si", 0.6667, 0.5, 0.1099], ["Si", 0.8333, 0.8333, 0.1099], ["Si", 0.6667, 1.0, 0.1099], ["Si", 0.8333, 0.3333, 0.1099], ["Si", 0.0, 0.6667, 0.1099], ["Si", 0.0, 0.1667, 0.1099], ["C", 0.1667, 0.6667, 0.1237], ["C", 0.3333, 0.0, 0.1237], ["C", 0.1667, 0.1667, 0.1237], ["C", 0.3333, 0.5, 0.1237], ["C", 0.5, 0.8333, 0.1237], ["C", 0.5, 0.3333, 0.1237], ["C", 0.6667, 0.6667, 0.1237], ["C", 0.8333, 0.0, 0.1237], ["C", 0.6667, 0.1667, 0.1237], ["C", 0.8333, 0.5, 0.1237], ["C", 0.0, 0.8333, 0.1237], ["C", 0.0, 0.3333, 0.1237], ["Si", 0.1667, 0.6667, 0.1649], ["Si", 0.3333, 0.0, 0.1649], ["Si", 0.1667, 0.1667, 0.1649], ["Si", 0.3333, 0.5, 0.1649], ["Si", 0.5, 0.8333, 0.1649], ["Si", 0.5, 0.3333, 0.1649], ["Si", 0.6667, 0.6667, 0.1649], ["Si", 0.8333, 0.0, 0.1649], ["Si", 0.6667, 0.1667, 0.1649], ["Si", 0.8333, 0.5, 0.1649], ["Si", 0.0, 0.8333, 0.1649], ["Si", 0.0, 0.3333, 0.1649], ["C", 1.0, 0.5, 0.1785], ["C", 0.1667, 0.8333, 0.1785], ["C", 0.0, 0.0, 0.1785], ["C", 0.1667, 0.3333, 0.1785], ["C", 0.3333, 0.6667, 0.1785], ["C", 0.3333, 0.1667, 0.1785], ["C", 0.5, 0.5, 0.1785], ["C", 0.6667, 0.8333, 0.1785], ["C", 0.5, 1.0, 0.1785], ["C", 0.6667, 0.3333, 0.1785], ["C", 0.8333, 0.6667, 0.1785], ["C", 0.8333, 0.1667, 0.1785], ["Si", 1.0, 0.5, 0.2198], ["Si", 0.1667, 0.8333, 0.2198], ["Si", 0.0, 0.0, 0.2198], ["Si", 0.1667, 0.3333, 0.2198], ["Si", 0.3333, 0.6667, 0.2198], ["Si", 0.3333, 0.1667, 0.2198], ["Si", 0.5, 0.5, 0.2198], ["Si", 0.6667, 0.8333, 0.2198], ["Si", 0.5, 1.0, 0.2198], ["Si", 0.6667, 0.3333, 0.2198], ["Si", 0.8333, 0.6667, 0.2198], ["Si", 0.8333, 0.1667, 0.2198], ["C", 0.1667, 0.6667, 0.2336], ["C", 0.3333, 0.0, 0.2336], ["C", 0.1667, 0.1667, 0.2336], ["C", 0.3333, 0.5, 0.2336], ["C", 0.5, 0.8333, 0.2336], ["C", 0.5, 0.3333, 0.2336], ["C", 0.6667, 0.6667, 0.2336], ["C", 0.8333, 0.0, 0.2336], ["C", 0.6667, 0.1667, 0.2336], ["C", 0.8333, 0.5, 0.2336], ["C", 0.0, 0.8333, 0.2336], ["C", 0.0, 0.3333, 0.2336], ["H", 0.1667, 0.6667, 0.2569], ["H", 0.3333, 0.0, 0.2569], ["H", 0.1667, 0.1667, 0.2569], ["H", 0.3333, 0.5, 0.2569], ["H", 0.5, 0.8333, 0.2569], ["H", 0.5, 0.3333, 0.2569], ["H", 0.6667, 0.6667, 0.2569], ["H", 0.8333, 0.0, 0.2569], ["H", 0.6667, 0.1667, 0.2569], ["H", 0.8333, 0.5, 0.2569], ["H", 0.0, 0.8333, 0.2569], ["H", 0.0, 0.3333, 0.2569], ["O", 0.3484, 0.7906, 0.8371], ["Si", 0.8784, 0.9987, 0.7592], ["Si", 0.0776, 0.1776, 0.847], ["Ti", 0.6697, 0.1644, 0.7651], ["Si", 0.6896, 0.6816, 0.649], ["O", 0.506, 0.9904, 0.6344], ["O", 0.6624, 0.1514, 0.8042], ["N", 0.6284, 0.6653, 0.9118], ["O", 0.603, 0.3128, 0.8441], ["O", 0.4432, 0.6603, 0.8719], ["O", 0.1506, 0.2909, 0.6359], ["Si", 0.7338, 0.4349, 0.7471], ["O", 0.1548, 0.2654, 0.817], ["O", 0.8519, 0.3737, 0.7579], ["Si", 0.2909, 0.8875, 0.8215], ["Si", 0.8372, 0.6041, 0.8451], ["Si", 0.5791, 0.1563, 0.8332], ["O", 0.6499, 0.1711, 0.6769], ["O", 0.4443, 0.3931, 0.8134], ["Si", 0.3078, 0.9527, 0.7522], ["O", 0.6617, 0.3008, 0.7238], ["N", 0.6682, 0.8412, 0.9622], ["O", 0.5508, 0.3619, 0.6803], ["N", 0.1951, 0.1402, 0.9157], ["N", 0.5969, 0.905, 0.6837], ["Si", 0.177, 0.16, 0.6485], ["N", 0.7125, 0.7154, 0.6864], ["O", 0.9756, 0.4545, 0.9637], ["N", 0.3117, 0.4673, 0.9164], ["O", 0.1917, 0.6802, 0.6807], ["N", 0.1557, 0.816, 0.6354], ["Si", 0.4326, 0.7012, 0.8381], ["N", 0.5438, 0.5182, 0.6356], ["Si", 0.5968, 0.4819, 0.7957], ["N", 0.697, 0.0817, 0.9182], ["N", 0.7418, 0.526, 0.8812], ["O", 0.3244, 0.6421, 0.9642], ["O", 0.4021, 0.7104, 0.7703], ["O", 0.1159, 0.5561, 0.7711], ["O", 0.4066, 0.0548, 0.8296], ["Si", 0.6785, 0.1725, 0.892], ["O", 0.4933, 0.5363, 0.9643], ["Si", 0.5162, 0.3522, 0.646], ["Si", 0.7851, 0.7, 0.8934], ["Si", 0.1756, 0.0585, 0.9465], ["N", 0.0007, 0.7736, 0.6972], ["O", 0.8415, 0.337, 0.8982], ["N", 0.8181, 0.1504, 0.9662], ["O", 0.0284, 0.0292, 0.9651], ["Si", 0.6011, 0.7759, 0.7], ["N", 0.8587, 0.9208, 0.7919], ["O", 0.6423, 0.327, 0.6315], ["Ti", 0.824, 0.3005, 0.9441], ["Si", 0.9094, 0.5045, 0.8848], ["O", 0.397, 0.1121, 0.7006], ["O", 0.9038, 0.083, 0.8445], ["O", 0.4839, 0.0559, 0.7532], ["Si", 0.1747, 0.6703, 0.6464], ["O", 0.5219, 0.9872, 0.9654], ["O", 0.7845, 0.1138, 0.6363], ["O", 0.8406, 0.8734, 0.7325], ["O", 0.143, 0.2919, 0.8739], ["Si", 0.0598, 0.7771, 0.9213], ["Ti", 0.7991, 0.8986, 0.8274], ["Si", 0.446, 0.5945, 0.758], ["Si", 0.5644, 0.2306, 0.6951], ["O", 0.4976, 0.6568, 0.7242], ["N", 0.8512, 0.7095, 0.6358], ["O", 0.0456, 0.1337, 0.7557], ["O", 0.6596, 0.8034, 0.6328], ["O", 0.6844, 0.3213, 0.9635], ["N", 0.2682, 0.8605, 0.7853], ["O", 0.6484, 0.107, 0.8596], ["Si", 0.0765, 0.8957, 0.8618], ["O", 0.9997, 0.5448, 0.7191], ["O", 0.5981, 0.7974, 0.8278], ["N", 0.1383, 0.0621, 0.6794], ["N", 0.2433, 0.7906, 0.7337], ["O", 0.3215, 0.1597, 0.966], ["O", 0.7293, 0.5848, 0.8189], ["Si", 0.2563, 0.2933, 0.8986], ["O", 0.1338, 0.8434, 0.8346], ["O", 0.7856, 0.5944, 0.734], ["N", 0.1477, 0.8676, 0.9531], ["N", 0.3483, 0.211, 0.6346], ["Si", 0.2541, 0.7157, 0.7665], ["N", 0.2989, 0.4207, 0.7673], ["Si", 0.0155, 0.4531, 0.7449], ["O", 0.2147, 0.0242, 0.7401], ["Si", 0.3017, 0.4038, 0.8054], ["O", 0.2671, 0.27, 0.7189], ["O", 0.771, 0.6477, 0.9647], ["O", 0.3162, 0.6712, 0.6329], ["Si", 0.3163, 0.4961, 0.9514], ["O", 0.5808, 0.6036, 0.7757], ["Si", 0.8404, 0.7395, 0.7136], ["Si", 0.6562, 0.6865, 0.9488], ["O", 0.1407, 0.8675, 0.8917], ["N", 0.436, 0.3915, 0.8819], ["O", 0.0306, 0.5236, 0.6342], ["Si", 0.1123, 0.7071, 0.7081], ["O", 0.3297, 0.5518, 0.8209], ["N", 0.6288, 0.3735, 0.7755], ["O", 0.0774, 0.3587, 0.7307], ["O", 0.1941, 0.352, 0.9673], ["Si", 0.4597, 0.5553, 0.8943], ["Si", 0.5728, 0.3601, 0.8763], ["Si", 0.6367, 0.0343, 0.6586], ["O", 0.7688, 0.0686, 0.7554], ["Si", 0.172, 0.2907, 0.7443], ["O", 0.0425, 0.0129, 0.6307], ["Si", 0.2488, 0.1143, 0.7091], ["Si", 0.6698, 0.0018, 0.9501], ["N", 0.9545, 0.547, 0.8504], ["Ti", 0.0288, 0.8529, 0.658], ["O", 0.0053, 0.6058, 0.9127], ["O", 0.1301, 0.0612, 0.8543], ["O", 0.9044, 0.7781, 0.9187], ["O", 0.569, 0.2369, 0.8979], ["N", 0.8802, 0.7832, 0.8599]]}, "definitions": "The barrier for holes is the channel's valence edge less the insulator's, and that for electrons is the insulator's conduction edge less the channel's. By our own rule, the glass's valence edge passes over one filled level for every 20 anions, which in oxides usually puts it 0.2 to 0.7 eV under the highest, and with nitrogen can put it further. Its conduction edge passes over up to as many empty levels that are spread over fewer than ten atoms.", "run_times": ["r²SCAN and HSE06 on the channel's crystal (8 atoms): 8 s on 16 vCPUs (Intel Xeon).", "melt, quench and vibrations of the glass with PET-MAD, 6 runs (115 atoms): 1,601 to 1,998 s each on 4 vCPUs (Intel Xeon).", "r²SCAN relaxation of the glass in the DFT code, 6 runs (115 atoms): 264 to 386 s each on 16 vCPUs (Intel Xeon).", "levels of the glass in the DFT code, once with HSE06 and twice with dielectric-dependent PBE0, 6 runs (115 atoms): 275 to 444 s each on 16 vCPUs (Intel Xeon).", "melt and quench of the insulator on the channel with PET-MAD, 10 runs (288 atoms): 692 to 4,522 s each on 16 vCPUs (AMD EPYC, Intel Xeon).", "r²SCAN relaxation of the stack in the DFT code, 10 runs (384 atoms): 198 to 765 s each on 16 vCPUs (Intel Xeon)."]}